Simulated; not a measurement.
{"formula": "C16H13BrFN3O2S", "space_group": "P-1", "property": "Bader charges", "method": {"name": "r²SCAN+rVV10, with Bader's analysis of the density", "program": "our DFT code", "known_error": "In our tests on over 100 crystals, our DFT code's and VASP's mean charges of an element differed by 0.01 e in the median, and by about 0.3 e at most, in perchlorates, where our DFT code's match a calculation with all the electrons."}, "notes": ["Sites are numbered by element in the order of the structure's list, and are given only where an element's atoms differ by 0.05 e or more.", "A Bader charge is not an oxidation state: in a salt it's usually smaller, and in an alloy it also counts how the atoms share the space.", "Our own script averages the atoms' charges, and gives any maximum of the density on a bond between two like atoms of a non-metal or metalloid to those atoms.", "The remaining notes are on the crystal's structure and ground state.", "In a crystal of molecules, the gap in r²SCAN+rVV10 was typically 35 to 45% narrower than by G₀W₀ in our tests."], "structure": {"cell": {"a": 7.508, "b": 8.956, "c": 13.448, "alpha": 104.37, "beta": 89.67, "gamma": 113.17}, "sites": [["C", "2i", 0.0038, 0.3109, 0.2435], ["C", "2i", 0.0345, 0.5992, 0.2789], ["C", "2i", 0.0459, 0.4318, 0.8205], ["C", "2i", 0.0617, 0.472, 0.3116], ["C", "2i", 0.0783, 0.722, 0.8556], ["C", "2i", 0.1005, 0.5923, 0.8854], ["C", "2i", 0.151, 0.5131, 0.4152], ["C", "2i", 0.3323, 0.2115, 0.515], ["C", "2i", 0.3464, 0.3783, 0.5812], ["C", "2i", 0.3975, 0.4493, 0.1071], ["C", "2i", 0.4329, 0.3424, 0.1557], ["C", "2i", 0.4336, 0.4338, 0.6878], ["C", "2i", 0.4478, 0.6156, 0.161], ["C", "2i", 0.4708, 0.3238, 0.7361], ["C", "2i", 0.4775, 0.0486, 0.7347], ["C", "2i", 0.4832, 0.6013, 0.7441], ["H", "2i", 0.0246, 0.213, 0.2695], ["H", "2i", 0.0755, 0.7227, 0.3325], ["H", "2i", 0.0685, 0.3353, 0.8471], ["H", "2i", 0.1234, 0.8451, 0.9099], ["H", "2i", 0.1756, 0.6361, 0.4666], ["H", "2i", 0.2254, 0.1663, 0.4481], ["H", "2i", 0.3307, 0.4042, 0.0283], ["H", "2i", 0.3672, 0.8955, 0.2397], ["H", "2i", 0.3946, 0.0303, 0.801], ["H", "2i", 0.4193, 0.6975, 0.1224], ["H", "2i", 0.4741, 0.2175, 0.491], ["H", "2i", 0.4413, 0.9269, 0.6794], ["H", "2i", 0.4538, 0.6833, 0.706], ["O", "2i", 0.0717, 0.0524, 0.6243], ["O", "2i", 0.2699, 0.9078, 0.5312], ["N", "2i", 0.2039, 0.41, 0.4463], ["N", "2i", 0.2852, 0.4746, 0.5472], ["N", "2i", 0.434, 0.1569, 0.6825], ["S", "2i", 0.2545, 0.0612, 0.5861], ["Br", "2i", 0.3615, 0.1133, 0.0814], ["F", "2i", 0.1813, 0.6253, 0.9821]], "relaxed_in": "r²SCAN+rVV10", "starting_structure": "a measured one from the Crystallography Open Database"}, "values": {"mean_charges_e": {"C": 0.14, "H": 0.09, "O": -1.38, "N": -1.01, "S": 3.1, "Br": -0.11, "F": -0.7}, "charges_of_unlike_sites_e": {"C1": -0.01, "C2": -0.02, "C3": 0.02, "C4": 0.02, "C5": 0.01, "C6": 0.46, "C7": 0.66, "C8": -0.19, "C9": 0.7, "C10": 0.02, "C11": -0.11, "C12": 0.02, "C13": 0.0, "C14": 0.37, "C15": 0.32, "C16": 0.05, "H1": 0.09, "H2": 0.09, "H3": 0.07, "H4": 0.07, "H5": 0.12, "H6": 0.17, "H7": 0.08, "H8": 0.06, "H9": 0.04, "H10": 0.08, "H11": 0.12, "H12": 0.08, "H13": 0.1, "N1": -0.83, "N2": -0.81, "N3": -1.39}, "mean_basin_volumes_Å3": {"C": 9.7, "H": 6.4, "O": 18.8, "N": 13.4, "S": 5.6, "Br": 38.1, "F": 15.9}}, "ground_state": {"method": "r²SCAN+rVV10", "program": "our DFT code", "energy_above_hull_meV_per_atom": 343, "magnetic_order": "none"}, "notes_on_the_results": {"notes": ["The basins leave out 6% of the cell, where the density is under 0.001 electrons per bohr³.", "The remaining notes are on the crystal's structure and ground state.", "Its volume ends 5% smaller than in the measured structure from which it began. The calculation leaves out thermal and zero-point expansion."]}, "run_times": {"this_property": ["Our DFT code, r²SCAN+rVV10 single point with Bader charges (74 atoms, 60 k-points): 88 s on 16 vCPUs (Intel Xeon)."]}}